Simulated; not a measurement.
{"material": "amorphous Ge₄₂Te₃₀S₂₈", "family": "selector and phase-change alloys", "design": {"base": "Ge", "second": "Te", "second_percent": 30, "third": "S", "third_percent": 28, "fourth": null, "fourth_percent": 0}, "nominal_atomic_percent": {"Ge": 42.0, "S": 28.0, "Te": 30.0}, "method": "One cell of this glass, which learned potentials quenched from the melt and DFT then relaxed. One cell's values scatter about the glass's. The melts were cooled under a load, which was chosen to bring six trial glasses near their measured densities. So fast a quench leaves more disorder than a real glass has, and the composition may really crystallise or unmix. VASP then calculated the cells in r²SCAN+rVV10 at one k-point, without spin. A cell counts as relaxed if no force is over 0.15 eV/Å. A learned potential proposes how the ions follow a strain or a field, and directions in which it slides are pinned. That can leave one cell's modulus a fifth too high. The moduli are Voigt's averages, an upper bound. Neighbours are counted within 0.4 Å of the sum of their covalent radii but not across four-membered rings, and their means are over the atoms. The mean bond length averages each kind of bond's median. The formation energy is from the elements' crystals and molecules, whose runs had their own cutoff and k-meshes, with no correction. The electrons' responses are plain r²SCAN's. The spectrum is of independent electrons on a finer mesh, with the empty bands raised by HSE06's shift. Tauc's line is fitted where α is 100,000 to 400,000 per cm. The index is at 1550 nm, from that spectrum alone. The index leaves out the defects' absorption, below the Tauc gap or under 0.25 eV in r²SCAN. A nearly gapless cell's index can be a fifth from the others'.", "check_against_measurements": {"summary": "Against measurements on chalcogenide films and glasses, this method's mean error, and its root-mean-square error in a change, were: density 3% low and 4% (32 cases, and 1 with no value); Young's modulus 14% low and 20% (32 cases); index 7% high and 11% (18 cases); dielectric constant κ 4% high and 24% (8 cases, and 2 with no value); Tauc gap 22% low and 29% (27 cases). Over amorphous materials of all sorts, they were 1% high and 2% for 50 bond lengths, and 1% high and 13% for 53 coordination numbers. Between like materials the Tauc gap did no better than predicting no change. There were too few cases to judge dielectric constant κ. No formation energy or thermal conductivity was compared.", "properties": {"density": {"bar": "met", "least_change_taken_as_resolved": "10%"}, "Young's modulus": {"bar": "missed, with an error in a change of 20%, against a bar of 13% and 44% for predicting no change", "least_change_taken_as_resolved": "22%"}, "refractive index": {"bar": "missed, with an error in a change of 11%, against a bar of 3.5% and 22% for predicting no change", "least_change_taken_as_resolved": "13%"}, "mean bond length": {"bar": "missed, with an error in a change of 2.7% among films, against a bar of 2% and 22% for predicting no change", "least_change_taken_as_resolved": "4%"}, "mean coordination number": {"bar": "missed, with an error in a change of 13% (15% among films), against a bar of 10% and 69% for predicting no change", "least_change_taken_as_resolved": "17%"}}, "failed": {"Tauc gap, between like materials": "an error in a change of 29%, against a bar of 9% and 24% for predicting no change"}}, "atoms_in_the_cell": {"Ge": 42, "S": 28, "Te": 30}, "density_g_per_cm3": 4.522, "youngs_modulus_gpa": 24.906, "mean_coordination": 2.88, "mean_bond_length_angstrom": 2.525, "formation_energy_ev_per_atom": -0.075, "refractive_index": 3.489, "tauc_gap_ev": 0.595, "bulk_modulus_gpa": 18.259, "shear_modulus_gpa": 9.785, "hse06_gap_between_levels_at_gamma_ev": 0.5, "failures": ["It gave no response to a field. Its gap in r²SCAN is under 0.25 eV, which is too narrow for a finite field."], "structure_from_the_learned_potential": {"cubic_cell_side_angstrom": 14.127, "positions_angstrom": {"Ge": [[13.541, 10.045, 11.417], [1.73, 9.996, 7.871], [8.849, 0.683, 7.625], [12.617, 7.597, 9.101], [5.952, 8.164, 14.019], [12.002, 6.18, 2.358], [5.428, 6.821, 10.806], [12.88, 9.058, 3.103], [10.482, 2.685, 10.142], [0.078, 12.831, 6.885], [6.446, 5.703, 2.137], [1.026, 5.244, 9.935], [7.086, 3.951, 9.5], [10.095, 10.566, 0.58], [8.352, 11.88, 8.297], [4.352, 3.094, 4.743], [6.37, 8.714, 7.664], [13.605, 2.655, 2.511], [3.28, 5.109, 13.438], [0.148, 0.209, 10.911], [0.351, 3.704, 12.907], [5.119, 12.703, 9.418], [4.342, 6.052, 6.598], [4.08, 9.661, 11.63], [6.489, 0.014, 1.804], [10.506, 11.487, 11.436], [7.689, 10.495, 4.714], [7.532, 0.331, 11.024], [13.339, 13.519, 4.567], [6.522, 10.155, 1.221], [3.94, 12.227, 1.128], [9.918, 8.781, 6.788], [11.544, 7.472, 12.7], [8.251, 2.709, 3.228], [3.235, 11.758, 5.115], [0.338, 9.991, 4.803], [1.844, 3.752, 7.123], [4.834, 2.715, 9.0], [10.582, 2.067, 3.795], [3.442, 6.459, 2.543], [3.32, 1.922, 10.972], [1.604, 12.624, 12.052]], "S": [[9.652, 0.389, 9.978], [1.106, 11.864, 3.831], [3.71, 8.004, 10.061], [7.14, 12.058, 10.449], [0.635, 3.946, 1.156], [5.461, 7.3, 3.323], [10.976, 7.885, 3.437], [2.597, 2.702, 12.988], [8.151, 4.933, 3.375], [5.04, 4.968, 11.941], [6.527, 8.557, 11.869], [12.631, 11.814, 12.378], [12.203, 9.759, 9.664], [3.12, 4.954, 8.589], [13.634, 8.295, 12.816], [0.668, 7.497, 9.328], [1.495, 1.565, 9.741], [10.029, 9.238, 12.819], [5.74, 4.28, 6.192], [8.548, 9.893, 2.127], [4.832, 10.661, 2.61], [7.387, 6.518, 0.31], [4.548, 4.565, 1.54], [1.54, 10.649, 10.841], [6.226, 0.699, 8.971], [6.732, 6.203, 9.122], [13.631, 10.524, 6.855], [2.296, 12.341, 7.345]], "Te": [[8.197, 13.369, 3.66], [12.847, 1.505, 12.626], [10.991, 5.439, 0.11], [9.552, 12.876, 13.67], [11.673, 1.183, 1.585], [13.584, 4.042, 8.02], [9.024, 3.478, 7.794], [7.883, 7.731, 5.599], [6.091, 11.41, 6.775], [4.009, 0.336, 2.48], [11.297, 1.094, 6.097], [11.018, 6.159, 10.52], [1.388, 11.927, 0.419], [2.249, 5.106, 4.891], [12.764, 13.458, 8.977], [11.932, 7.139, 6.674], [12.142, 4.266, 4.164], [10.21, 11.073, 5.65], [7.599, 2.127, 0.783], [3.383, 8.206, 13.988], [4.013, 13.679, 11.887], [8.75, 9.254, 9.088], [8.415, 3.584, 11.716], [0.975, 1.398, 4.199], [3.291, 1.579, 6.809], [6.355, 12.351, 13.915], [6.963, 1.33, 5.085], [2.673, 8.986, 5.357], [12.267, 11.201, 1.807], [0.201, 7.215, 2.024]]}}, "structure_relaxed_by_dft": {"cubic_cell_side_angstrom": 14.187, "positions_angstrom": {"Ge": [[13.686, 10.004, 11.535], [1.777, 10.093, 7.945], [8.84, 0.614, 7.704], [12.788, 7.528, 9.059], [6.022, 8.119, 14.058], [12.27, 6.144, 2.355], [5.37, 6.879, 10.734], [12.914, 9.13, 3.051], [10.252, 2.659, 10.22], [14.15, 12.858, 6.948], [6.652, 5.717, 2.255], [1.335, 5.383, 9.763], [6.887, 3.97, 9.371], [10.13, 10.795, 0.731], [8.363, 11.816, 8.628], [4.363, 3.249, 4.592], [6.42, 8.8, 7.745], [13.739, 2.706, 2.617], [2.367, 5.364, 12.239], [14.111, 0.308, 10.947], [13.873, 4.252, 13.292], [5.042, 12.659, 9.716], [4.26, 6.102, 6.486], [4.14, 9.786, 11.654], [6.632, 0.037, 1.764], [10.521, 11.355, 11.678], [7.685, 10.689, 4.865], [7.527, 0.327, 11.25], [13.403, 13.565, 4.626], [6.636, 10.128, 1.254], [4.074, 12.231, 1.255], [9.948, 8.874, 6.826], [11.591, 7.504, 12.461], [8.536, 2.821, 3.282], [3.103, 11.819, 5.211], [0.191, 9.965, 4.899], [1.753, 3.408, 6.953], [4.851, 2.511, 9.105], [10.809, 2.021, 3.968], [3.596, 6.139, 2.348], [3.131, 1.906, 10.839], [1.544, 12.803, 12.204]], "S": [[9.605, 0.336, 10.074], [0.958, 11.894, 3.95], [3.787, 8.204, 9.949], [7.095, 12.015, 10.666], [0.751, 3.947, 1.233], [5.491, 7.382, 3.146], [11.065, 7.882, 3.223], [2.379, 3.021, 12.597], [8.503, 5.066, 3.344], [4.738, 5.119, 11.84], [6.559, 8.53, 11.872], [12.711, 11.746, 12.487], [12.247, 9.592, 9.835], [3.121, 4.79, 8.385], [13.765, 8.245, 12.88], [0.822, 7.57, 9.125], [1.478, 1.249, 9.524], [10.023, 9.391, 13.177], [5.819, 4.534, 5.856], [8.626, 10.122, 2.296], [5.01, 10.687, 2.712], [7.419, 6.42, 0.267], [4.988, 4.271, 1.96], [1.566, 10.755, 10.924], [6.199, 0.591, 9.215], [6.605, 6.182, 8.994], [13.68, 10.528, 7.0], [2.216, 12.497, 7.38]], "Te": [[8.285, 13.52, 3.694], [12.68, 1.852, 12.728], [11.363, 5.309, 0.033], [9.651, 13.068, 13.767], [11.795, 1.321, 1.568], [13.504, 4.076, 8.52], [8.886, 3.403, 7.782], [7.907, 7.845, 5.621], [6.095, 11.524, 6.987], [4.169, 0.345, 2.502], [11.316, 1.073, 6.433], [11.849, 5.501, 10.388], [1.619, 11.849, 0.503], [2.234, 5.132, 4.789], [12.598, 13.51, 8.934], [11.977, 7.254, 6.618], [12.326, 4.294, 4.29], [10.233, 11.213, 5.79], [7.744, 2.192, 0.83], [3.466, 8.329, 13.976], [4.024, 13.939, 12.081], [8.825, 9.109, 9.195], [8.029, 3.498, 11.633], [0.996, 1.388, 4.379], [3.765, 1.594, 6.854], [6.4, 12.375, 13.99], [7.103, 1.424, 5.065], [2.571, 9.001, 5.374], [12.302, 11.407, 1.96], [0.362, 7.369, 2.071]]}}, "run_times": ["melt and quench on a learned NEP in LAMMPS, and an anneal on PET-MAD-S 1.6, 6 runs (100 atoms): 1,074 to 1,217 s each on 4 vCPUs (AMD EPYC).", "r²SCAN+rVV10 relaxation in VASP, 6 runs (100 atoms): 361 to 3,372 s each on 16 vCPUs (AMD EPYC, Intel Xeon).", "r²SCAN response to a field in VASP, 3 runs (100 atoms): 2,629 to 3,681 s each on 16 vCPUs (AMD EPYC).", "r²SCAN+rVV10 force constants in VASP, 3 runs (100 atoms): 558 to 911 s each on 16 vCPUs (AMD EPYC, Intel Xeon).", "r²SCAN+rVV10 elastic constants in VASP, 6 runs (100 atoms): 747 to 1,100 s each on 16 vCPUs (AMD EPYC, Intel Xeon).", "HSE06 levels in VASP, 4 runs (100 atoms): 174 to 421 s each on 16 vCPUs (AMD EPYC).", "r²SCAN optical spectrum in VASP, 4 runs (100 atoms): 518 to 599 s each on 16 vCPUs (AMD EPYC).", "r²SCAN response to a field in VASP, with no result: 142 s on 16 vCPUs (AMD EPYC)."]}